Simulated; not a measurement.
{"series": "Co(iPr-dad)2* (iPr-dad is 1,4-diisopropyl-1,4-diazabutadiene, C8H16N2), on the clean faces of conductors", "what_changes": "the face", "about": "These values are gathered from the members' own records, and the series may have further members that aren't given here. A pair of members is compared in the methods that have both. The methods disagree on it if two put it in opposite orders, each by more than any stated margin, and it's otherwise too close to tell if one is within that margin. Signs are counted likewise. A percentage is null where the mean size is within the margin. Agreement between methods doesn't show that they're right.", "quantities": [{"quantity": "the energy of Co(iPr-dad)2(g) → Co(iPr-dad)2*, in eV", "methods_and_checks": ["Plane-wave PAW DFT. rev-vdW-DF2 made the structures and vibrations, from starts that learned potentials proposed, and r²SCAN+rVV10, optB88-vdW and RPBE are single points on those structures. optB88-vdW is close kin to rev-vdW-DF2, so their agreement shows little, and RPBE has no dispersion, so it binds large fragments too weakly. A star marks what is adsorbed. Each fragment is alone in its cell on a clean face, where a film that grows is crowded and rough. Energies are electronic, with no zero-point energy unless they say so. Against 9 binding energies of H, O and small molecules on Ru, Rh and Ir, derived from measurements, the mean absolute error was 0.33 eV (29% of the mean size) in rev-vdW-DF2, 0.49 (43%) in r²SCAN+rVV10, 0.33 (29%) in optB88-vdW and 0.29 (25%) in RPBE. In rev-vdW-DF2, all of them were too strong. RPBE's error is mostly that of NH₃ and two alkanes, which it binds too weakly or not at all. In rev-vdW-DF2, 7 differences between them of over 0.2 eV (0.61 on average) were 25% off, and 100% had the right sign. So rev-vdW-DF2 missed our pass mark (0.2 eV and 25%, with differences under 50% off and 85% right in sign). Trends between faces are barely tested. No measured case had a halogen, a precursor or a large ligand, or was on Mo or a compound. In all 26 whole reactions that were checked against tabulated enthalpies (of metal halides, carbonyls and RuO₄), all four methods put the way from the gaseous precursor to the film too far uphill, by a mean 1.6 to 1.9 eV a molecule (47% to 57% of the mean size). Their spread doesn't show this error, and how it's shared among the steps is unknown."], "members": [{"member": "CoAl(110)", "rev-vdW-DF2": -2.33, "r²SCAN+rVV10": -2.47, "optB88-vdW": -2.32, "RPBE": 1.42}, {"member": "CoSi(100)", "note": "It has a moment, but r²SCAN+rVV10 would make the whole slab a magnet. So that method ran without spin, and its energy includes rev-vdW-DF2's change with spin, of -0.00 eV. ", "rev-vdW-DF2": -2.17, "r²SCAN+rVV10": -2.12, "optB88-vdW": -2.29, "RPBE": 0.75}, {"member": "CoSi₂(110)", "rev-vdW-DF2": -1.9, "r²SCAN+rVV10": -2.29, "optB88-vdW": -2.06, "RPBE": 1.47}, {"member": "CoSi₂(111)", "rev-vdW-DF2": -1.5, "r²SCAN+rVV10": -1.44, "optB88-vdW": -1.7, "RPBE": 0.4}], "agreement": {"margin": 0.05, "all methods but RPBE": {"on_each_member's_sign": {"agree": 4, "disagree": 0}, "on_each_pair's_order": {"agree": 4, "disagree": 1, "too_close_to_tell": 1}}, "all methods": {"on_each_member's_sign": {"agree": 0, "disagree": 4}, "on_each_pair's_order": {"agree": 0, "disagree": 5, "too_close_to_tell": 1}}, "r²SCAN+rVV10 against rev-vdW-DF2": {"on_each_member's_sign": {"agree": 4, "disagree": 0}, "on_each_pair's_order": {"agree": 5, "disagree": 1}, "mean_difference": -0.105, "mean_absolute_difference_as_percent_of_the_mean_size": 8.1, "mean_absolute_difference_in_changes_between_members_as_percent_of_their_mean_size": 55.8}, "optB88-vdW against rev-vdW-DF2": {"on_each_member's_sign": {"agree": 4, "disagree": 0}, "on_each_pair's_order": {"agree": 5, "disagree": 0, "too_close_to_tell": 1}, "mean_difference": -0.117, "mean_absolute_difference_as_percent_of_the_mean_size": 6.2, "mean_absolute_difference_in_changes_between_members_as_percent_of_their_mean_size": 24.3}, "RPBE against rev-vdW-DF2": {"on_each_member's_sign": {"agree": 0, "disagree": 4}, "on_each_pair's_order": {"agree": 1, "disagree": 4, "too_close_to_tell": 1}, "mean_difference": 2.98, "mean_absolute_difference_as_percent_of_the_mean_size": 151.1, "mean_absolute_difference_in_changes_between_members_as_percent_of_their_mean_size": 217.4}}}]}